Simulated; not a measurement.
{"formula": "Mg3HgS4", "space_group": "P-43m", "property": "relaxed structure and formation energy", "method": {"name": "r²SCAN", "program": "dft", "known_error": "On compounds other than oxides and halides in our tests, it missed measured formation enthalpies by 0.06 eV per atom and volumes by 1.6% on average. Its competing phases and elements may have used any of our builds. Put on one zero, their energies agreed within 0.13 meV per atom in nine of ten, but about one magnetic run in fifty ended in another state."}, "notes": ["A learned potential took the relaxation's first steps, and DFT finished it. No distortion of lower symmetry was looked for, except any that an order of spins or orbitals brings, so the crystal may be unstable against one.", "The values with spin–orbit coupling rest on a further run, with no atom moved. All the others leave it out.", "The hull is built from a list of measured and predicted phases of these elements, in the same method. Most of those were relaxed by a learned potential and then loosely by DFT, which in a few left the potential's cell as it was.", "The formation energy is relative to hcp Mg, solid Hg and orthorhombic S₈.", "The gap in r²SCAN is typically 20 to 30% too narrow, by our tests."], "caution": "Some of these results are doubtful; see the notes after them.", "structure": {"cell": {"a": 5.724}, "sites": [["Mg", "3c", 0, 0.5, 0.5], ["Hg", "1a", 0, 0, 0], ["S", "4e", 0.2587, 0.2587, 0.2587]], "relaxed_in": "r²SCAN", "before_relaxation": {"source": "a calculated one, made by putting other elements into a structure from the Materials Project or the Crystallography Open Database and relaxing it with the learned potential PET-OMat", "space_group": "P-43m", "cell": {"a": 5.77}, "sites": [["Mg", "3c", 0, 0.5, 0.5], ["Hg", "1a", 0, 0, 0], ["S", "4e", 0.2592, 0.2592, 0.2592]]}}, "values": {"formation_energy_eV_per_atom": -1.284, "energy_above_hull_meV_per_atom": 34, "cohesive_energy_eV_per_atom": 3.46, "band_gap_eV": 2.4, "gap_is_direct": true, "least_direct_gap_eV": 2.4, "density_g_per_cm3": 3.56, "volume_Å3_per_atom": 23.44, "magnetic_order": "none", "formation_energy_with_spin_orbit_eV_per_atom": -1.288, "band_gap_with_spin_orbit_eV": 2.38, "least_direct_gap_with_spin_orbit_eV": 2.38, "dimensions_of_bonding": 3, "is_polar": false, "nearest_neighbours_Å": {"Mg–S": 2.45, "Hg–S": 2.57}, "neighbours": {"Mg": "4 S at 2.45 Å [MgS₄ tetrahedron]", "Hg": "4 S at 2.57 Å [HgS₄ tetrahedron]", "S": "3 Mg at 2.45 Å and 1 Hg at 2.57 Å"}, "lowest_mixture_of_other_formulas": [{"formula": "MgS", "space_group": "Fm-3m", "share_of_atoms": 0.75, "formation_energy_eV_per_atom": -1.677, "structure_is_from": "the Materials Project"}, {"formula": "HgS", "space_group": "P3_221", "share_of_atoms": 0.25, "formation_energy_eV_per_atom": -0.24, "structure_is_from": "the Materials Project"}], "energy_above_that_mixture_meV_per_atom": 34}, "notes_on_the_results": {"notes": ["Through its 4 S, Mg shares corners with 8 Mg (Mg–S–Mg 111°) and 4 Hg. Through its 4 S, Hg shares corners with 12 Mg.", "Another structure of this formula, one from Alexandria in space group Pmn2_1, lies 4 meV per atom below the crystal, which counts as a tie, and has nearly the same volume.", "No moments survive from a start with parallel spins.", "The band gap is direct, at Γ."]}, "run_times": {"relaxation_and_ground_state": ["The learned potential PET-MAD, first guess at the structure, which DFT may not use (8 atoms): 15 s on 4 vCPUs (AMD EPYC).", "r²SCAN single point, 3 runs (8 atoms): from 5 s (32 k-points) to 9 s (54 k-points, spin-polarised) on 4 vCPUs (AMD EPYC), summing to 21 s.", "r²SCAN relaxation (8 atoms, 54 k-points, 4 steps): 8 s on 4 vCPUs (AMD EPYC).", "r²SCAN single point with band energies, 2 runs (8 atoms, 54 k-points): 5 s (bands at 3 k-points) and 9 s (bands at 36 k-points) on 4 vCPUs (AMD EPYC).", "r²SCAN+SOC single point with band energies (8 atoms, 32 k-points, bands at 7 k-points): 13 s on 4 vCPUs (AMD EPYC).", "Together these used 4.7 vCPU-minutes."]}}